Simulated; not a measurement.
{"formula": "CaY3Se4", "space_group": "Cmmm", "property": "relaxed structure and formation energy", "method": {"name": "r²SCAN", "program": "dft", "known_error": "On compounds other than oxides and halides in our tests, it missed measured formation enthalpies by 0.06 eV per atom and volumes by 1.6% on average. Its competing phases and elements may have used any of our builds. Put on one zero, their energies agreed within 0.13 meV per atom in nine of ten, but about one magnetic run in fifty ended in another state."}, "notes": ["A learned potential took the relaxation's first steps, and DFT finished it. No distortion of lower symmetry was looked for, except any that an order of spins or orbitals brings, so the crystal may be unstable against one.", "The hull is built from a list of measured and predicted phases of these elements, in the same method. Most of those were relaxed by a learned potential and then loosely by DFT, which in a few left the potential's cell as it was.", "In our tests the cohesive energies of 22 transition metals missed by 0.4 eV per atom on average, and a compound carries its elements' errors in proportion.", "The states at the Fermi level are averaged over about 0.1 eV.", "A label such as Y1 counts that element's sites, in the structure's order.", "The formation energy is relative to fcc Ca, hcp Y (ferromagnetic in r²SCAN, unlike the real metal; the moments lower that metal by about 40 meV per Y atom) and trigonal Se."], "values": {"formation_energy_eV_per_atom": -2.076, "energy_above_hull_meV_per_atom": 14, "cohesive_energy_eV_per_atom": 5.14, "band_gap_eV": 0.0, "states_at_fermi_level_per_eV_per_atom": 0.43, "unenhanced_sommerfeld_coefficient_mJ_per_K2_per_mol_of_atoms": 1.01, "density_g_per_cm3": 5.33, "volume_Å3_per_atom": 24.25, "magnetic_order": "none", "dimensions_of_bonding": 3, "is_polar": false, "nearest_neighbours_Å": {"Y–Se": 2.89, "Ca–Se": 2.9}, "neighbours": {"Ca": "6 Se at 2.90 Å [CaSe₆ octahedron]", "Y1": "6 Se at 2.89 Å [YSe₆ octahedron]", "Y2": "6 Se at 2.89 Å [YSe₆ octahedron]", "Se1": "4 Y at 2.89 Å and 2 Ca at 2.90 Å", "Se2": "5 Y at 2.89 Å and 1 Ca at 2.90 Å"}, "lowest_mixture_of_other_formulas": [{"formula": "CaY2Se3", "space_group": "P-3m1", "share_of_atoms": 0.75, "formation_energy_eV_per_atom": -2.117, "structure_is_from": "OQMD"}, {"formula": "YSe", "space_group": "Fm-3m", "share_of_atoms": 0.25, "formation_energy_eV_per_atom": -2.008, "structure_is_from": "the Materials Project"}], "energy_above_that_mixture_meV_per_atom": 14}, "structure": {"cell": {"a": 8.212, "b": 11.574, "c": 4.082}, "sites": [["Ca", "2a", 0, 0, 0], ["Y", "2b", 0.5, 0, 0], ["Y", "4f", 0.25, 0.25, 0.5], ["Se", "4h", 0.2512, 0, 0.5], ["Se", "4i", 0, 0.2501, 0]], "relaxed_in": "r²SCAN", "before_relaxation": {"source": "a calculated one from the Alexandria database", "space_group": "Cmmm", "cell": {"a": 8.259, "b": 11.612, "c": 4.093}, "sites": [["Ca", "2a", 0, 0, 0], ["Y", "2b", 0.5, 0, 0], ["Y", "4f", 0.25, 0.25, 0.5], ["Se", "4h", 0.2513, 0, 0.5], ["Se", "4i", 0, 0.2499, 0]]}}, "notes_on_the_results": {"notes": ["Through its 6 Se, Ca shares edges with 2 Ca and 10 Y, and corners with 6 Y. Through its 6 Se, Y1 shares edges with 2 Ca and 10 Y, and corners with 6 Ca. Through its 6 Se, Y2 shares edges with 4 Ca and 8 Y, and corners with 6 Y (Y–Se–Y 180°).", "Another structure of this formula, one from Alexandria in space group I4/mmm, lies 1 meV per atom above the crystal, which counts as a tie, and has nearly the same volume.", "No lower state came from starting with parallel or opposed spins."]}, "run_times": {"relaxation_and_ground_state": ["The learned potential PET-MAD, first guess at the structure, which DFT may not use (8 atoms): 12 s on 4 vCPUs (AMD EPYC).", "r²SCAN single point, 9 runs (8 atoms): from 10 s (180 k-points, light settings) to 25 s (180 k-points, spin-polarised, light settings) on 4 vCPUs (AMD EPYC), summing to 2.5 min.", "r²SCAN single point, 3 runs (16 atoms, spin-polarised, light settings): from 12 s (90 k-points) to 15 s (108 k-points) on 16 vCPUs (AMD EPYC), summing to 40 s.", "r²SCAN relaxation, 2 runs (8 atoms, 4 steps): 8 s (224 k-points) and 9 s (432 k-points) on 16 vCPUs (AMD EPYC).", "r²SCAN single point with band energies (8 atoms, 240 k-points, bands at 185 k-points): 13 s on 16 vCPUs (AMD EPYC).", "Together these used 30 vCPU-minutes."]}}